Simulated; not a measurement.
{"formula": "SrNb4O11", "space_group": "P6_322", "property": "point defect", "of": {"defect": "O vacancy", "site": ["O", "12i", 0.0626, 0.4367, 0.6538]}, "method": {"name": "DD-RSH-CAM supercell at one k-point, with the atoms held where r²SCAN left them after a search in PBEsol, and corrected for its size", "program": "VASP 6.6.1, with our DFT code for the band gap and the permittivities, and pydefect 0.10.1 for the correction", "known_error": "Seven anion vacancies' levels were 0.2 eV from measured ones on average."}, "notes": ["The remaining notes are on the crystal's structure and ground state.", "In a wide-gap oxide of Ti, V, Nb, Ta, Mo or W, the gap in r²SCAN is typically 0 to 15% below the measured edge of absorption, by our tests."], "caution": "Some of these results are doubtful; see the notes after them.", "values": {"host_band_gap_eV": 5.1, "stable_charges": [2, 1, 0], "further_charges_may_be_stable": true, "transition_levels": [{"charges": "+2/+1", "above_valence_band_eV": 4.39, "below_conduction_band_eV": 0.71}, {"charges": "+1/0", "above_valence_band_eV": null, "below_conduction_band_eV": null}]}, "structure": {"cell": {"a": 6.28, "c": 12.35}, "sites": [["Sr", "2c", "1/3", "2/3", 0.25], ["Nb", "2d", "1/3", "2/3", 0.75], ["Nb", "6g", 0.6446, 0, 0], ["O", "4f", "1/3", "2/3", 0.0346], ["O", "6g", 0.2425, 0, 0], ["O", "12i", 0.0626, 0.4367, 0.6538]], "relaxed_in": "r²SCAN", "starting_structure": "a guess, made by putting other elements into another crystal's structure, and relaxing or resizing it with learned potentials"}, "ground_state": {"method": "r²SCAN", "program": "our DFT code", "energy_above_hull_meV_per_atom": 0, "magnetic_order": "none"}, "notes_on_the_results": {"notes": ["Charges from +2 to 0 were calculated, in a supercell of 96 atoms whose images lie 10.9 Å apart. There, at one mean-value k-point, away from Γ, VASP relaxed seven defect structures with PBEsol, and then, with r²SCAN, the best at each charge that the defect held. A relaxation stops, often at its first step in the second functional, once it is predicted to gain under 4 meV more in the first or 8 meV in the second, and that gain is counted. One that runs out of steps may have up to 50 meV left. The size correction (after Kumagai and Oba) uses a static permittivity of 82 to over 200 by axis. Of three sites it is on the one that is lowest at a charge of +2, by 0.05 and 0.11 eV in PBEsol. Its other charges were started only there, and on another site its levels may differ.", "VASP then ran DD-RSH-CAM on two of the defect's structures and on the perfect cell, with the atoms held. Those are the states that were stable in r²SCAN or might become so, and the hybrid hasn't tested any other charge. The valence-band top is the perfect cell's highest level, moved by r²SCAN's step from its k-point to the true top, and the gap of 5.1 eV is DD-RSH-CAM's by our DFT code. DD-RSH-CAM's share of exact exchange falls from 100% at short range to 18% at long range, which is the inverse of the crystal's electronic permittivity, and is half way between at 0.4 Å. Where a band edge is made of d levels whose shell isn't full, DD-RSH-CAM's gap can be far too wide: by 1 to 3 eV in the monoxides from MnO to NiO (Liu et al., 2020, J. Phys.: Condens. Matter 32, 015502). In our tests it is 0.7 eV too wide in TiO₂, whose shell is empty, and in LiCoO₂, whose cobalt has no moment, it is 6.5 eV where HSE06 gives 4.2.", "As the Fermi level rises through the gap, the defect's charge goes from +2 to +1, then 0. (+2/+1) lies 4.39 eV above the valence-band top and 0.71 eV below the conduction-band bottom. (+1/0) isn't settled: at a charge of 0, a further electron may well be held like the one before it, but this method can't show by how much. It isn't known whether the defect can turn negative.", "Counting from the valence-band top, the study from r²SCAN's energies, in HSE06's gap of 4.2 eV, has (+2/+1) at 3.86 eV; (+1/0) not settled. That puts (+2/+1) 0.34 eV below HSE06's conduction-band bottom. That study's energy at a charge of +1 isn't plain r²SCAN's, whose self-interaction tends to spread a carrier. The trapped electron's energy is taken from its orbital, as calculated in the same structure without that carrier.", "At a charge of +2, its 2 nearest Nb (at first 1.96 to 1.98 Å away) move about 0.3 Å outwards. At a charge of +1, with one unpaired electron and 71% of the atoms' spin on one Nb, its 2 nearest Nb (at first 1.96 to 1.98 Å away) move about 0.25 Å outwards.", "At a charge of +1, DD-RSH-CAM leaves a force of 0.8 eV/Å, net of any in the perfect cell, on an atom, so that state might gain up to some tenths of an eV by relaxing. With self-interaction taken out, the study in r²SCAN traps an electron 0.34 eV from the conduction-band bottom, at a charge of +1. Methods can differ by half an eV or more on such a carrier, even on one structure."]}, "run_times": {"this_property": ["Our DFT code, r²SCAN DFPT permittivity and Born charges with their ground state (32 atoms, 32 k-points, further k-points of its own for the field's response): 28 s on 16 vCPUs (AMD EPYC).", "Our DFT code, RPA@r²SCAN dielectric matrix at one q-point with its ground state (32 atoms, 4 k-points, 1,759 empty bands, 150 eV screening cutoff): 62 s on 16 vCPUs (AMD EPYC).", "Our DFT code, DD-RSH-CAM single point (32 atoms, 18 k-points): 77 s on 16 vCPUs (AMD EPYC).", "Our DFT code, DD-RSH-CAM's screened stand-in single point with band energies (32 atoms, 18 k-points, bands at 2 k-points): 1.9 min on 16 vCPUs (Intel Xeon).", "Our DFT code, r²SCAN single point (32 atoms, 32 k-points): 16 s on 4 vCPUs (AMD EPYC).", "Our DFT code, HSE06 single point with band energies (32 atoms, 18 k-points, bands at 2 k-points): 89 s on 16 vCPUs (AMD EPYC).", "Our DFT code, r²SCAN single point with band energies (32 atoms, 75 k-points, bands at 4 k-points): 27 s on 4 vCPUs (AMD EPYC).", "Our DFT code, r²SCAN DFPT Γ-point phonons, permittivity and Born charges with their ground state (32 atoms, 32 k-points, further k-points of its own for the field's response): 83 s on 16 vCPUs (AMD EPYC).", "Our DFT code, r²SCAN DFPT Γ-point phonons with their ground state (32 atoms, 108 k-points): 3.6 min on 16 vCPUs (AMD EPYC).", "pydefect, finite-size charge corrections, 12 runs: 2 to 6 s each on 4 vCPUs (AMD EPYC), summing to 31 s.", "Its runs, timed or not, include those on the perfect crystal, and the semilocal search for the defect's structures."]}}